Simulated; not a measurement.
{"material": "HfRe2", "space_group": "P6_3/mmc (194)", "method": "Plane-wave PAW DFT in our DFT code, on a perfect, fully ordered crystal, which may really be disordered, or stable only at another pressure or temperature. The main method, r²SCAN, relaxed it at 0 K within its space group, and searched its primitive cell for a lower electronic or magnetic state. Its Fermi surface is in r²SCAN, PBEsol, LAK (the meta-GGA of Lebeda, Aschebrock and Kümmel), HSE06 and r²SCAN with spin–orbit coupling, all from that structure and any moments, with no further search. Spin–orbit coupling is left out unless it's named. The interpolated bands were cut into sheets at a row of energies, for a thermal mean at 295 K, and Chambers's formula was summed over the electrons' semiclassical orbits on them, without magnetic breakdown. Except in any section on phonons, the scattering isn't calculated. Every state is assumed to have either the same mean free path λ or the same relaxation time, whose size then cancels from the weak-field Hall coefficient. In r²SCAN with spin–orbit coupling the sheets are the program's coarser ones, since the run with the usual ones failed. The Hall tensors for assumed scattering in r²SCAN with spin–orbit coupling, at 295 K, and any bands' parts of them, come instead from further runs, in which our own code summed the weak-field limit of Chambers's formula over the sheets' triangles, with no orbits. Those sheets were cut at the usual accuracy, though in r²SCAN with spin–orbit coupling without the program's optional refinement.", "definitions": "The Hall tensor R is that of E = (R B) × J, and is negative for electrons. Its mean is a third of its trace. The Hall density is 1/|eR|, from that mean, and counts the carriers only for a single round pocket. ρλ is the resistivity times an equal path, and its mean is that of the mean conductivity. The Hall mobility is the size of the mean R over the mean resistivity, so in an anisotropic metal it mixes directions. It's left out where the anisotropy is extreme, or puts it above the mobility for every choice of axes. The ballistic conductance is per area of the named plane. x lies along a, y in the plane of a and b, and z at right angles to both.", "tests": "Our tests, as shares of a Hall tensor's largest component (or of 0.5e-10 m³/C, if that is more), for assumed scattering: in the main method, finer meshes and sheets moved about 4,000 metals' tensors at 0 K by a median 0.3%, about one in 100 by over 10%, and the worst by 56%. Our own sum over the triangles stands in for the orbits where the usual sheets failed, where ρλ differs over tenfold between directions, or where the tensors at 0 and 295 K lie very far apart. In PBEsol, VASP with BoltzTraP2 repeated 131 cells of up to 8 atoms within a median 2.5% for equal paths and 5% for equal times, though a tenth were over about 20% off, and the worst 73%. The finer settings moved the mean transverse magnetoresistance at 100 T nm by a median 0.3% of itself and up to 20%, where it's over 0.001%. HSE06's k-mesh is twice as coarse as the others', and neither it nor the phonons' meshes were tested.", "lab_check": "Our Hall coefficients missed their lab check, which was fixed beforehand for equal paths. In 15 nonmagnetic compounds at room temperature, two of them silicides and none an aluminide, the main method's differed from the measured ones by a median 59%, with one sign wrong, and 5 of 14 elements' signs were wrong too. For equal times the compounds' differed by 57%, with no sign wrong. With the phonons' own scattering they differed by 39%, with no sign wrong, in the 14 that gave a value. Most of the measurements are of films or were read off figures, and three doubtful ones were left out. Other studies of three of our worst misses, which we looked for only afterwards, differ from those used by up to tenfold and lie nearer to ours, so these figures may overstate our errors up to twofold.", "series": ["Crystals in P6_3/mmc with 2+6 Re and 4 X in the primitive cell: Hall coefficients", "Crystals in P6_3/mmc with 4 Hf and 2+6 X in the primitive cell: Hall coefficients"], "doubts": ["Some of these results are doubtful; see the notes after them."], "with_the_phonons'_scattering": "Its phonons weren't calculated, so its stability is unchecked too.", "Hall_coefficient_at_295_K_for_assumed_scattering_1e-10_m3_C": {"r²SCAN": {"equal_mean_free_paths": {"field along a": -0.788, "field along c": 3.87, "mean": 0.764}, "equal_relaxation_times": {"field along a": -1.36, "field along c": 4.83, "mean": 0.706}}, "PBEsol": {"equal_mean_free_paths": {"field along a": -0.698, "field along c": 3.84, "mean": 0.816}, "equal_relaxation_times": {"field along a": -1.31, "field along c": 4.66, "mean": 0.682}}, "LAK": {"equal_mean_free_paths": {"field along a": -1.01, "field along c": 3.82, "mean": 0.597}, "equal_relaxation_times": {"field along a": -1.21, "field along c": 4.96, "mean": 0.847}}, "HSE06": {"equal_mean_free_paths": {"field along a": -1.31, "field along c": 4.05, "mean": 0.477}, "equal_relaxation_times": {"field along a": -1.29, "field along c": 5.35, "mean": 0.924}}, "r²SCAN with spin–orbit coupling": {"equal_mean_free_paths": {"field along a": -1.17, "field along c": 2.17, "mean": -0.058}, "equal_relaxation_times": {"field along a": -0.824, "field along c": 3.24, "mean": 0.529}}}, "its_mean_for_equal_paths": {"sign": "The methods disagree on its sign.", "range_across_methods_1e-10_m3_C": 0.874, "as_percent_of_their_mean_size": 160.0, "equal_times_give_the_opposite_sign_in": ["r²SCAN with spin–orbit coupling"]}, "from_that_mean": {"r²SCAN": {"sign": "as of holes", "Hall_density_1e22_per_cm3": 8.17, "Hall_density_per_atom": 1.4, "Hall_mobility_for_each_nm_of_path_cm2_V_s": 0.632}, "PBEsol": {"sign": "as of holes", "Hall_density_1e22_per_cm3": 7.65, "Hall_density_per_atom": 1.31, "Hall_mobility_for_each_nm_of_path_cm2_V_s": 0.678}, "LAK": {"sign": "as of holes", "Hall_density_1e22_per_cm3": 10.5, "Hall_density_per_atom": 1.79, "Hall_mobility_for_each_nm_of_path_cm2_V_s": 0.488}, "HSE06": {"sign": "as of holes", "Hall_density_1e22_per_cm3": 13.1, "Hall_density_per_atom": 2.24, "Hall_mobility_for_each_nm_of_path_cm2_V_s": 0.379}}, "by_band_in_r²SCAN_for_equal_paths": {"about": "The bands near the Fermi level, upwards in energy, but for those with next to no part. Two that a screw axis sticks together on a face of the zone count as one.", "bands": [{"percent_of_the_conductivity": 13.2, "part_of_the_mean_Hall_coefficient_1e-10_m3_C": 0.824}, {"percent_of_the_conductivity": 34.7, "part_of_the_mean_Hall_coefficient_1e-10_m3_C": 1.9}, {"percent_of_the_conductivity": 50.3, "part_of_the_mean_Hall_coefficient_1e-10_m3_C": -1.59}, {"percent_of_the_conductivity": 1.9, "part_of_the_mean_Hall_coefficient_1e-10_m3_C": -0.363}]}, "magnetoresistance": {"about": "The rise of the resistivity in a field, in % and to no finer than 0.001, for equal paths. It depends only on the field times the path. A mean is over fields and currents along x, y and z. These values have no lab check.", "transverse_mean": {"r²SCAN": {"100 T nm": 0.93, "1000 T nm": 31.0}, "PBEsol": {"100 T nm": 0.97, "1000 T nm": 32.0}, "LAK": {"100 T nm": 1.0, "1000 T nm": 32.0}, "HSE06": {"100 T nm": 1.0, "1000 T nm": 32.0}, "r²SCAN with spin–orbit coupling": {"100 T nm": 1.1, "1000 T nm": 38.0}}, "longitudinal_mean": {"r²SCAN": {"100 T nm": 0.29, "1000 T nm": 6.0}, "PBEsol": {"100 T nm": 0.3, "1000 T nm": 6.3}, "LAK": {"100 T nm": 0.3, "1000 T nm": 5.6}, "HSE06": {"100 T nm": 0.27, "1000 T nm": 5.2}, "r²SCAN with spin–orbit coupling": {"100 T nm": 0.3, "1000 T nm": 6.8}}, "in_r²SCAN_at_100_T_nm": {"field along x": {"current along x": 0.34, "current along y": 0.68, "current along z": 1.2}, "field along y": {"current along x": 0.68, "current along y": 0.34, "current along z": 1.2}, "field along z": {"current along x": 0.91, "current along y": 0.91, "current along z": 0.19}}}, "Fermi_surface": {"r²SCAN": {"rho_lambda_1e-16_ohm_m2": {"along a": 13.0, "along c": 10.5, "mean": 12.1}, "mean_speed_1e5_m_s": 4.45, "ballistic_conductance_1e15_S_m2": {"(0001)": 0.637, "(10-10)": 0.576, "(11-20)": 0.586, "(10-11)": 0.616}}, "PBEsol": {"rho_lambda_1e-16_ohm_m2": {"along a": 12.9, "along c": 10.6, "mean": 12.0}, "mean_speed_1e5_m_s": 4.05, "ballistic_conductance_1e15_S_m2": {"(0001)": 0.634, "(10-10)": 0.581, "(11-20)": 0.589, "(10-11)": 0.621}}, "LAK": {"rho_lambda_1e-16_ohm_m2": {"along a": 13.3, "along c": 10.5, "mean": 12.2}, "mean_speed_1e5_m_s": 4.73, "ballistic_conductance_1e15_S_m2": {"(0001)": 0.642, "(10-10)": 0.567, "(11-20)": 0.578, "(10-11)": 0.607}}, "HSE06": {"rho_lambda_1e-16_ohm_m2": {"along a": 13.7, "along c": 10.9, "mean": 12.6}, "mean_speed_1e5_m_s": 5.43, "ballistic_conductance_1e15_S_m2": {"(0001)": 0.623, "(10-10)": 0.552, "(11-20)": 0.564, "(10-11)": 0.589}}, "r²SCAN with spin–orbit coupling": {"rho_lambda_1e-16_ohm_m2": {"along a": 14.1, "along c": 12.9, "mean": 13.7}, "mean_speed_1e5_m_s": 3.33, "ballistic_conductance_1e15_S_m2": {"(0001)": 0.551, "(10-10)": 0.524, "(11-20)": 0.537, "(10-11)": 0.546}}}, "at_0_K": {"Hall_coefficient_1e-10_m3_C": {"r²SCAN": {"equal_mean_free_paths": {"field along a": -0.94, "field along c": 4.08, "mean": 0.732}, "equal_relaxation_times": {"field along a": -1.45, "field along c": 4.87, "mean": 0.655}}}, "largest_change_of_a_component_with_finer_meshes_and_sheets_in_r²SCAN": {"equal_mean_free_paths": {"1e-10_m3_C": 0.001, "percent_of_the_largest_component": 0.0}, "equal_relaxation_times": {"1e-10_m3_C": 0.003, "percent_of_the_largest_component": 0.1}}}, "copper_calculated_likewise": {"Hall_coefficient_at_295_K_1e-10_m3_C": {"with_the_phonons'_scattering": {"r²SCAN": -0.399, "PBEsol": -0.389, "RPBE": -0.477}, "equal_mean_free_paths": {"r²SCAN": -0.357, "PBEsol": -0.358, "LAK": -0.35, "HSE06": -0.375}, "equal_relaxation_times": {"r²SCAN": -0.452, "PBEsol": -0.453, "LAK": -0.444, "HSE06": -0.472}}, "transverse_magnetoresistance_at_100_T_nm_percent": {"r²SCAN": 0.027, "PBEsol": 0.027, "LAK": 0.027, "HSE06": 0.028}}, "structure_in_r²SCAN": {"conventional_cell": {"lengths_A": [5.2471, 5.2471, 8.6052], "angles_deg": [90.0, 90.0, 120.0]}, "primitive_vectors_A": [[5.2471, 0.0, 0.0], [-2.6235, 4.5441, 0.0], [0.0, 0.0, 8.6052]], "fractional_sites": [["Hf", 0.3333, 0.6667, 0.0621], ["Hf", 0.6667, 0.3333, 0.5621], ["Hf", 0.6667, 0.3333, 0.9379], ["Hf", 0.3333, 0.6667, 0.4379], ["Re", 0.0, 0.0, 0.0], ["Re", 0.0, 0.0, 0.5], ["Re", 0.828, 0.656, 0.25], ["Re", 0.344, 0.172, 0.25], ["Re", 0.828, 0.172, 0.25], ["Re", 0.172, 0.344, 0.75], ["Re", 0.656, 0.828, 0.75], ["Re", 0.172, 0.828, 0.75]]}, "notes_on_the_results": {"doubts": ["In HSE06 the program warned of a possible lower state, with a gap or unpaired spins, though true metals can get that warning too. None was searched for.", "In r²SCAN its bands' parts of the mean Hall coefficient for equal paths nearly cancel, so unequal scattering could change even its sign."]}, "run_times": ["r²SCAN relaxation of the crystal, with a search for lower electronic states, in our DFT code (12 atoms): 108 s on 32 vCPUs (AMD EPYC).", "r²SCAN Fermi sheets at 295 K, with their orbits in a magnetic field, in our DFT code (12 atoms): 663 s on 16 vCPUs (Intel Xeon).", "r²SCAN Fermi sheets at 0 K, with their orbits in a magnetic field, in our DFT code, 2 runs (12 atoms): 24 to 140 s each on 16 vCPUs (AMD EPYC, Intel Xeon).", "PBEsol Fermi sheets at 295 K, with their orbits in a magnetic field, in our DFT code (12 atoms): 338 s on 16 vCPUs (AMD EPYC 9755).", "LAK Fermi sheets at 295 K, with their orbits in a magnetic field, in our DFT code (12 atoms): 305 s on 16 vCPUs (AMD EPYC 9755).", "HSE06 Fermi sheets at 295 K, with their orbits in a magnetic field, in our DFT code (12 atoms): 425 s on 16 vCPUs (Intel Xeon).", "r²SCAN with spin–orbit coupling Fermi sheets at 295 K, with their orbits in a magnetic field, in our DFT code, in which at least one calculation stopped for want of memory: 384 s on 16 vCPUs (Intel Xeon).", "r²SCAN with spin–orbit coupling Fermi sheets at 295 K, with their orbits in a magnetic field, in our DFT code (12 atoms): 50 s on 16 vCPUs (AMD EPYC 9R45).", "r²SCAN with spin–orbit coupling Fermi sheets at 295 K, for the sum over their triangles, in our DFT code (12 atoms): 183 s on 16 vCPUs (AMD EPYC)."]}